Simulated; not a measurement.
{"formula": "C16H15N3OS", "space_group": "P-1", "property": "relaxed structure and formation energy", "method": {"name": "r²SCAN+rVV10", "program": "dft", "known_error": "On molecular and organic crystals with hydrogen in our tests, none with a Hubbard U, it put 14 formation energies 0.1 eV per atom below their measured enthalpies, and made volumes 5% too small, on average. Its competing phases and elements may have used any of our builds. Put on one zero, their energies agreed within 0.13 meV per atom in nine of ten, but about one magnetic run in fifty ended in another state."}, "notes": ["The hull is built from a list of measured and predicted phases of these elements, in the same method. Most of those were relaxed by a learned potential and then loosely by DFT, which in a few left the potential's cell as it was.", "The formation energy leaves out zero-point energy, which matters with so much hydrogen, and in our tests those of compounds rich in N–H bonds lay 0.06 to 0.19 eV per atom below their measured enthalpies.", "The cohesive energy is relative to free atoms, and not to free molecules.", "An organic compound can lie far above the hull and still keep, since its bonds change only over high barriers.", "The groups are judged by their atoms' distances, and leave out bonds to metals.", "A label such as C1 counts that element's sites, in the structure's order.", "The formation energy is relative to graphite, H₂ molecules, O₂ molecules, N₂ molecules and orthorhombic S₈.", "Our list of phases has no other structure of this formula, so none was compared.", "In a crystal of molecules, the gap in r²SCAN+rVV10 was typically 35 to 45% narrower than by G₀W₀ in our tests."], "structure": {"cell": {"a": 6.744, "b": 9.62, "c": 11.307, "alpha": 74.24, "beta": 80.72, "gamma": 83.42}, "sites": [["C", "2i", 0.0136, 0.0405, 0.2295], ["C", "2i", 0.0089, 0.8924, 0.6735], ["C", "2i", 0.1565, 0.1174, 0.3825], ["C", "2i", 0.2018, 0.9836, 0.1862], ["C", "2i", 0.2218, 0.4197, 0.0198], ["C", "2i", 0.228, 0.9138, 0.0805], ["C", "2i", 0.223, 0.7421, 0.5626], ["C", "2i", 0.2714, 0.3287, 0.9411], ["C", "2i", 0.2635, 0.5644, 0.9779], ["C", "2i", 0.2955, 0.4644, 0.383], ["C", "2i", 0.3445, 0.0595, 0.3395], ["C", "2i", 0.3677, 0.9942, 0.2424], ["C", "2i", 0.3647, 0.3814, 0.8205], ["C", "2i", 0.3577, 0.6186, 0.8581], ["C", "2i", 0.4071, 0.5261, 0.7807], ["C", "2i", 0.4328, 0.6759, 0.5591], ["H", "2i", 0.1189, 0.966, 0.8114], ["H", "2i", 0.0853, 0.8822, 0.0662], ["H", "2i", 0.14, 0.1643, 0.4607], ["H", "2i", 0.1173, 0.6573, 0.6036], ["H", "2i", 0.1394, 0.3973, 0.565], ["H", "2i", 0.1502, 0.3783, 0.1141], ["H", "2i", 0.1971, 0.796, 0.4673], ["H", "2i", 0.2377, 0.2162, 0.9742], ["H", "2i", 0.2259, 0.6336, 0.0406], ["H", "2i", 0.291, 0.9874, -0.0062], ["H", "2i", 0.3323, 0.8175, 0.0976], ["H", "2i", 0.4063, 0.3127, 0.7573], ["H", "2i", 0.3967, 0.7299, 0.8252], ["H", "2i", 0.4739, 0.0635, 0.3839], ["H", "2i", 0.5148, 0.9474, 0.212], ["O", "2i", 0.2005, 0.8421, 0.6377], ["N", "2i", 0.2692, 0.3905, 0.5032], ["N", "2i", 0.4338, 0.3036, 0.5401], ["N", "2i", 0.4904, 0.4212, 0.342], ["S", "2i", 0.1303, 0.5795, 0.3019]], "relaxed_in": "r²SCAN+rVV10", "before_relaxation": {"source": "a measured one from the Crystallography Open Database", "space_group": "P-1", "cell": {"a": 6.958, "b": 9.84, "c": 11.686, "alpha": 74.13, "beta": 78.04, "gamma": 82.2}, "sites": [["C", "2i", 0.0124, 0.0462, 0.2319], ["C", "2i", 0.0145, 0.8867, 0.6754], ["C", "2i", 0.142, 0.1217, 0.3768], ["C", "2i", 0.1968, 0.9872, 0.1893], ["C", "2i", 0.2235, 0.4177, 0.0127], ["C", "2i", 0.2249, 0.9154, 0.0875], ["C", "2i", 0.2315, 0.7338, 0.5694], ["C", "2i", 0.2671, 0.3328, 0.9339], ["C", "2i", 0.2706, 0.5546, 0.9757], ["C", "2i", 0.2949, 0.4629, 0.3829], ["C", "2i", 0.3266, 0.0627, 0.3337], ["C", "2i", 0.3534, 0.9973, 0.2413], ["C", "2i", 0.3607, 0.385, 0.8159], ["C", "2i", 0.3641, 0.6095, 0.8584], ["C", "2i", 0.4078, 0.5229, 0.7803], ["C", "2i", 0.4373, 0.6698, 0.5636], ["H", "2i", 0.0948, 0.9593, 0.8022], ["H", "2i", 0.1058, 0.8744, 0.0904], ["H", "2i", 0.1247, 0.1659, 0.4395], ["H", "2i", 0.1405, 0.661, 0.6063], ["H", "2i", 0.16, 0.397, 0.5506], ["H", "2i", 0.1615, 0.3816, 0.0919], ["H", "2i", 0.2063, 0.7801, 0.4886], ["H", "2i", 0.2336, 0.2395, 0.9597], ["H", "2i", 0.2398, 0.6117, 0.0297], ["H", "2i", 0.2555, 0.9838, 0.0115], ["H", "2i", 0.3311, 0.8422, 0.096], ["H", "2i", 0.3908, 0.3277, 0.762], ["H", "2i", 0.3965, 0.703, 0.8328], ["H", "2i", 0.4338, 0.0677, 0.3681], ["H", "2i", 0.4785, 0.9593, 0.2134], ["O", "2i", 0.2052, 0.8344, 0.6398], ["N", "2i", 0.2666, 0.3913, 0.4992], ["N", "2i", 0.4293, 0.3085, 0.5345], ["N", "2i", 0.4882, 0.4236, 0.3416], ["S", "2i", 0.1338, 0.5731, 0.3057]]}}, "values": {"formation_energy_eV_per_atom": -0.046, "energy_above_hull_meV_per_atom": 218, "cohesive_energy_eV_per_atom": 5.01, "band_gap_eV": 3.67, "gap_is_direct": false, "least_direct_gap_eV": 3.71, "density_g_per_cm3": 1.42, "volume_Å3_per_atom": 9.65, "magnetic_order": "none", "covalent_groups_of_non_metals_per_formula_unit": {"C16H15N3OS": 1}, "dimensions_of_bonding": 0, "is_polar": false, "nearest_neighbours_Å": {"H–N": 1.04, "C–H": 1.08, "C–N": 1.3, "C–O": 1.36, "C–C": 1.39, "C–S": 1.67}, "neighbours": {"C1, C3, C5, C8, C9, C11, C12, C13 and C14": "1 H at 1.08 to 1.09 Å and 2 C at 1.39 to 1.40 Å (C–C–C 119 to 121°)", "C2": "1 O at 1.36 Å and 2 C at 1.39 and 1.40 Å", "C4": "3 C (1 at 1.39, 1 at 1.40 and 1 at 1.50 Å)", "C6": "3 H (2 at 1.09 and 1 at 1.10 Å) and 1 C at 1.50 Å", "C7": "2 H at 1.09 and 1.10 Å (110° apart), 1 O at 1.43 Å and 1 C at 1.48 Å (O–C–C 108°)", "C10": "2 N at 1.35 and 1.38 Å (103° apart) and 1 S at 1.67 Å", "C15": "2 C at 1.39 Å and 1 N at 1.43 Å", "C16": "2 N at 1.30 and 1.38 Å and 1 C at 1.48 Å", "H1, H2, H3, H4, H6, H7, H8, H9, H10, H11, H12, H13, H14 and H15": "1 C at 1.08 to 1.10 Å", "H5": "1 N at 1.04 Å, facing 1 S at 2.20 Å (N–H···S 177°)", "O": "2 C at 1.36 and 1.43 Å (117° apart)", "N1": "1 H at 1.04 Å, 1 C at 1.35 Å and 1 N at 1.36 Å (C–N–N 114°)", "N2": "1 C at 1.30 Å and 1 N at 1.36 Å (C–N–N 104°)", "N3": "3 C (2 at 1.38 and 1 at 1.43 Å)", "S": "1 C at 1.67 Å"}, "lowest_mixture_of_other_formulas": [{"formula": "C", "share_of_atoms": 0.431}, {"formula": "(NH4)2S", "space_group": "Fm-3m", "share_of_atoms": 0.306, "formation_energy_eV_per_atom": -0.377, "structure_is_from": "OQMD"}, {"formula": "NH3·H2O", "space_group": "Pbca", "share_of_atoms": 0.194, "formation_energy_eV_per_atom": -0.675}, {"formula": "CH4", "space_group": "I-43m", "share_of_atoms": 0.069, "formation_energy_eV_per_atom": -0.258, "structure_is_from": "the Materials Project"}], "energy_above_that_mixture_meV_per_atom": 218}, "measured": ["Measured at an unlisted temperature: a = 6.958 Å, b = 9.840 Å, c = 11.686 Å, α = 74.13°, β = 78.04° and γ = 82.20° (Wei et al., Acta Crystallographica E, 2006; COD 2211634). The relaxed volume is 7.4% smaller. In the measured cell, the relaxed fractional coordinates put every atom but H within 0.15 Å of its measured place, and every H within 0.36 Å. A measured place of H is often rough, above all where it was found with X-rays, which hardly see H and put it too near the atom that it is bonded to."], "notes_on_the_results": {"notes": ["DFT reaches this structure both by itself and after a learned potential has taken the relaxation's first steps. No distortion of lower symmetry was looked for, except any that an order of spins or orbitals brings, so the crystal may be unstable against one.", "Its volume ends 7% smaller than in the measured structure from which it began. The calculation leaves out thermal and zero-point expansion.", "The strongest bonds, judged by their lengths, form separate C₁₆H₁₅ON₃S groups, and the shortest contact between those is H–H at 2.14 Å. Between atoms other than H it is N–S at 3.23 Å.", "No moments survive from a start with parallel spins.", "The band gap is indirect, from a point near k = (0.17, 0.4, 0.12) to the zone-boundary point k = (0.5, 0.5, 0.5). The least direct gap lies at the zone-boundary point k = (0.5, 0.5, 0.5). Here k is in the reciprocal axes of the conventional cell."]}, "run_times": {"relaxation_and_ground_state": ["The learned potential PET-MAD, first guess at the structure, which DFT may not use (72 atoms): 85 s on 4 vCPUs (AMD EPYC).", "r²SCAN+rVV10 single point, 2 runs (72 atoms, spin-polarised): 10 s (12 k-points) and 12 s (18 k-points) on 16 vCPUs (AMD EPYC).", "r²SCAN+rVV10 relaxation, 4 runs (72 atoms): from 19 s (60 k-points, 2 steps) to 24 s (18 k-points, 2 steps) on 16 vCPUs, summing to 89 s.", "r²SCAN+rVV10 single point with band energies, 2 runs (72 atoms, 18 k-points): 18 s (bands at 53 k-points) and 51 s (bands at 96 k-points) on 16 vCPUs.", "Together these used 54 vCPU-minutes."]}}